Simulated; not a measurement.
{"formula": "La2EuSi2", "space_group": "P4/mbm", "property": "optical response and colour of a metal", "method": {"name": "r²SCAN", "program": "dft", "known_error": "In our tests on 21 metals, its reflectance near 633 nm missed the measured one by 4 percentage points in the median, but by 19 to 28 in copper, TiN and AuAl₂, and in an earlier test by 38 in VN."}, "notes": ["The spectrum is that of independent particles, without local fields or spin–orbit coupling. The free electrons' damping isn't calculated, but taken as 0.1 eV. The transitions between bands are smeared by 0.1 eV, and their lifetimes, which would smooth peaks and dips, are left out.", "A reflectance is a flat surface's at normal incidence, and the colour is that of its mirror reflection in daylight. They and ε are means over polarisations. The film is free-standing and has that mean ε, and the sunlight is AM1.5G. The sphere is far smaller than the wavelength, and a value for a range is a mean over photon energy.", "The lowest plasmon is taken as the first energy at which ε₁ rises through zero with an ε₂ under 2, or under 5 if that zero is sharp. The strongest peak of energy loss can lie far higher. Over 8 eV ε₁ often grazes zero, so the plasmon can be many eV wide, and another zero could have counted. Its energy hasn't been tested against measurement.", "The remaining notes are on the crystal's structure and ground state.", "r²SCAN puts Eu's filled 4f levels too high, which narrows the gap of a compound of divalent Eu or closes it, and its volume can be 5% too small.", "r²SCAN can choose the wrong magnetic order in a metal."], "structure": {"cell": {"a": 7.899, "c": 4.52}, "sites": [["La", "4g", 0.1773, 0.6773, 0], ["Eu", "2b", 0, 0, 0.5], ["Si", "4h", 0.392, 0.892, 0.5]], "relaxed_in": "r²SCAN", "starting_structure": "a guess, made by putting other elements into another crystal's structure, and relaxing or resizing it with learned potentials"}, "values": {"unscreened_plasma_energy_of_free_electrons_eV": 1.79, "polarisation_of_plasmon_and_onset": "none, as they are those of the mean ε", "lowest_plasmon_eV": 12.72, "interband_onset_eV": null, "reflectance_percent": {"450 nm": 45, "550 nm": 46, "633 nm": 50, "650 nm": 50}, "permittivity_at_633_nm": {"ε1": 2.5, "ε2": 18}, "interband_ε2": {"0.5 eV": 30, "0.75 eV": 23, "1 eV": 24, "1.25 eV": 21, "1.5 eV": 20, "2 eV": 18, "3 eV": 11, "5 eV": 7.7}, "colour_CIELAB": {"L*": 74, "a*": 2, "b*": 2, "C*": 3}, "sunlight_absorbed_by_an_opaque_piece_percent": 51, "daylight_through_a_10_nm_film_percent": 29, "width_of_hyperbolic_range_eV": 0.0, "absorption_of_a_small_sphere_in_water_um2_per_um3": {"400 to 700 nm": 17, "700 to 1350 nm": 5.1}, "mean_interband_ε2_from_800_to_2500_nm": 23}, "ground_state": {"method": "r²SCAN", "program": "dft", "energy_above_hull_meV_per_atom": 0, "magnetic_order": "antiferromagnetic"}, "notes_on_the_results": {"notes": ["The free electrons' plasma energy is 1.79 eV (1.8 across c and 1.9 along c). The mean ε₁ first rises through zero at 0.29 eV, but with an ε₂ of 51 that is too damped to count as a plasmon. The lowest zero that is sharp, or has little loss, is the plasmon at 12.72 eV.", "The mean ε₂ of the transitions between bands is already over 1 at 0.3 eV, the lowest energy that is looked at, so no onset is given. A clear window, in which it stays under 1 just above the plasmon, is looked for only where the plasmon lies under 5 eV.", "At 633 nm, depending on the polarisation, it reflects 51% across c and 49% along c, a contrast of 2 points.", "The absorption of a small sphere of it in water has no strong, clear peak between 0.5 and 5 eV, but rises to 57 μm² per μm³ by 5 eV. The sphere's plasmon needs ε₁ near −3.5 and a small ε₂.", "From 2.73 eV to 4.53 eV, ε₁ is negative for one polarisation and positive for another, and that is the widest of several such stretches. But to count as hyperbolic it has to be larger in size than ε₂ in both, and no such range is 0.05 eV wide. Within that stretch it comes nearest at 3.48 eV, where ε is −1.3 + 9.1i across c and 2.5 + 8.7i along c.", "These are the figures of the magnetic order that is given, and can change much with that order. The plasma energy and colour can be far off if the moments are false. r²SCAN misplaces the f levels of La and Eu, so the transitions from or to them are unreliable."]}, "run_times": {"this_property": ["r²SCAN single point with independent-particle optics (10 atoms, 384 k-points, 96-point k-mesh for the optics, 198 bands, k·p interpolation between the k-points, spin-polarised): 72 s on 16 vCPUs (Intel Xeon)."]}}